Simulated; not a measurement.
{"formula": "Rb3La3PuO8", "space_group": "R-3m", "property": "magnetic ground state among collinear orders", "method": {"name": "r²SCAN", "program": "dft", "known_error": "On compounds of Ce, Yb and the actinides in our tests, it told rightly whether a magnet has a net moment or is an antiferromagnet in 29 of 41, and gave moments to 30 of 43 that have no magnetic order."}, "notes": ["The moments are spins alone, and a site's is that within a sphere whose radius is about 0.4 of its atom's shortest bond.", "A label such as O2 counts that element's sites, in the structure's order.", "The values with spin–orbit coupling rest on a further run, with no atom moved and the spins started along c. All the others leave it out. A small change in an actinide's spin doesn't show that the coupling matters little.", "A partly filled 5f shell has several states in r²SCAN, and a calculation can end in one that is up to 0.1 eV per atom above the lowest, with another gap and another ranking of the magnetic orders.", "The moments on plutonium are the spins alone, without the orbital moment, which opposes the spin and is usually as large or larger. The real moments on plutonium, and their order, may be quite different, or they may vanish.", "r²SCAN puts the filled 5f levels of plutonium too high and the empty ones too low, so the real gap may be much wider than r²SCAN's, as it was by 1.5 to 2 eV in our tests of three dioxides.", "With spin–orbit coupling a gap in r²SCAN is usually too narrow, so it needn't be nearer the real one than the gap without."], "caution": "Some of these results are doubtful; see the notes after them.", "values": {"magnetic_order": "ferromagnetic", "kind_of_order_is_decided_in_this_method": false, "net_moment_μB_per_formula_unit": 4.0, "magnetisation_T": 0.15, "site_moments_μB": {"Pu": 3.57, "O2": -0.02}, "with_spin_orbit": {"sizes_of_spin_moments_μB": {"Pu": 3.39}, "net_spin_moment_μB_per_formula_unit": 3.85}, "without_it_on_the_same_k_points": {"sizes_of_spin_moments_μB": {"Pu": 3.57}, "net_spin_moment_μB_per_formula_unit": 4.0}, "list_of_orders_from_another_structure_or_filling": [{"order": "spins opposed in 2/3 of the Pu–Pu pairs at 7.37 Å and 2/3 at 7.83 Å", "energy_meV_per_magnetic_atom": -32}, {"order": "spins opposed in 2/3 of the Pu–Pu pairs at 7.37 Å and 1/3 at 7.83 Å", "energy_meV_per_magnetic_atom": -32}, {"order": "parallel spins", "energy_meV_per_magnetic_atom": 0}, {"order": "spins opposed in none of the Pu–Pu pairs at 7.37 Å and all at 7.83 Å", "energy_meV_per_magnetic_atom": 0.0}]}, "structure": {"cell": {"a": 7.365, "c": 19.737}, "sites": [["Rb", "9d", 0.5, 0, 0.5], ["La", "9e", 0.5, 0, 0], ["Pu", "3a", 0, 0, 0], ["O", "6c", 0, 0, 0.2739], ["O", "18h", 0.1544, 0.8456, 0.0561]], "relaxed_in": "r²SCAN", "starting_structure": "a calculated one from the Alexandria database"}, "ground_state": {"method": "r²SCAN", "program": "dft", "energy_above_hull_meV_per_atom": 24}, "notes_on_the_results": {"notes": ["By their coarse meshes of k-points, the list's energies can be several meV off.", "The magnetic order is undecided, since the lowest states are too close to rank with confidence. One of them has opposed spins and no net moment, and the values are for another.", "This is the lowest state found from four collinear starts. The list's distances and energies, per Pu, are from rougher runs with fewer k-points, on the structure to which parallel spins first relaxed. With the two compared states relaxed and with the full k-points, the best other state lies 0.4 meV per Pu higher. The gap depends on the order: in r²SCAN and on the same k-points, another state, with opposed spins and no net moment, has a gap that is 0.09 eV wider.", "Parallel spins gain 39 meV per Pu by a distortion that changes the crystal's symmetry, to which an opposed order led, and the comparison allows for that. Much of that gain may come from another filling of the f orbitals, and not from the atoms' moves.", "A distortion to a lower symmetry shifts atoms by up to 0.01 Å, which is averaged out in the structure that is given. Before that averaging, Pu has 6 O (2 at 2.24 and 4 at 2.27 Å).", "The list is from before parallel spins gained 39 meV per Pu, so its differences hold much of that gain, and aren't couplings of the spins.", "A run with spin–orbit coupling can settle in several states, so it was started both afresh and from the saved density of a run without the coupling. The start from the density gives the values with the coupling, since it ended 58 meV per Pu atom below the fresh start, which had a gap of 1.34 eV. These starts can't rule out a still lower state. Each run that read the density was on the DFT code, and its time includes a repeat of the run that saved it."]}}